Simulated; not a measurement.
{"formula": "YZn2Ga3", "space_group": "P-1", "property": "relaxed structure and formation energy", "method": {"name": "r²SCAN", "program": "dft", "known_error": "On alloys and other crystals with few anions or none in our tests, it missed measured formation enthalpies by 0.05 eV per atom and volumes by 1.5% on average. Its competing phases and elements may have used any of our builds. Put on one zero, their energies agreed within 0.13 meV per atom in nine of ten, but about one magnetic run in fifty ended in another state."}, "notes": ["A learned potential took the relaxation's first steps, and DFT finished it. No distortion of lower symmetry was looked for, except any that an order of spins or orbitals brings, so the crystal may be unstable against one.", "The hull is built from a list of measured and predicted phases of these elements, in the same method. Most of those were relaxed by a learned potential and then loosely by DFT, which in a few left the potential's cell as it was.", "In our tests the cohesive energies of 22 transition metals missed by 0.4 eV per atom on average, and a compound carries its elements' errors in proportion.", "The states at the Fermi level are averaged over about 0.1 eV.", "A label such as Zn1 counts that element's sites, in the structure's order.", "The formation energy is relative to hcp Y (ferromagnetic in r²SCAN, unlike the real metal; the moments lower that metal by about 40 meV per Y atom), hcp Zn and α-Ga.", "Our list of phases has no other structure of this formula, so none was compared."], "values": {"formation_energy_eV_per_atom": -0.347, "energy_above_hull_meV_per_atom": 90, "cohesive_energy_eV_per_atom": 2.94, "band_gap_eV": 0.0, "states_at_fermi_level_per_eV_per_atom": 0.26, "unenhanced_sommerfeld_coefficient_mJ_per_K2_per_mol_of_atoms": 0.62, "density_g_per_cm3": 6.4, "volume_Å3_per_atom": 18.54, "magnetic_order": "none", "dimensions_of_bonding": 3, "is_polar": false, "nearest_neighbours_Å": {"Zn–Ga": 2.42, "Y–Ga": 3.04}, "neighbours": {"Y": "9 Ga at 3.04 to 3.40 Å and 5 Zn at 3.14 to 3.42 Å", "Zn1": "5 Ga at 2.49 to 2.66 Å, 1 Zn at 2.62 Å and 3 Y (1 at 3.14, 1 at 3.26 and 1 at 3.42 Å)", "Zn2": "4 Ga (1 at 2.42, 1 at 2.56 and 2 at 2.60 Å), 2 Zn at 2.57 and 2.62 Å and 2 Y at 3.18 and 3.23 Å", "Ga1": "3 Zn (1 at 2.42, 1 at 2.60 and 1 at 2.65 Å), 3 Ga (1 at 2.57, 1 at 2.60 and 1 at 2.67 Å) and 2 Y at 3.12 and 3.18 Å", "Ga2": "4 Zn at 2.51 to 2.66 Å, 2 Ga at 2.52 and 2.67 Å and 3 Y (1 at 3.04, 1 at 3.30 and 1 at 3.33 Å)", "Ga3": "2 Zn at 2.49 and 2.60 Å, 3 Ga (2 at 2.52 and 1 at 2.60 Å) and 4 Y at 3.17 to 3.40 Å"}, "lowest_mixture_of_other_formulas": [{"formula": "YZn2Ga2", "space_group": "I4/mmm", "share_of_atoms": 0.833, "formation_energy_eV_per_atom": -0.524, "structure_is_by_analogy": true}, {"formula": "Ga", "share_of_atoms": 0.167}], "energy_above_that_mixture_meV_per_atom": 90}, "structure": {"cell": {"a": 6.121, "b": 6.079, "c": 6.135, "alpha": 83.07, "beta": 79.74, "gamma": 84.74}, "sites": [["Y", "2i", 0.2146, 0.3555, 0.2132], ["Zn", "2i", 0.0797, 0.1932, 0.7708], ["Zn", "2i", 0.4996, 0.1169, 0.8111], ["Ga", "2i", 0.1915, 0.8925, 0.4949], ["Ga", "2i", 0.2463, 0.7954, 0.9182], ["Ga", "2i", 0.334, 0.4995, 0.6544]], "relaxed_in": "r²SCAN", "before_relaxation": {"source": "a calculated one from the Alexandria database", "space_group": "P-1", "cell": {"a": 6.152, "b": 6.16, "c": 6.227, "alpha": 82.48, "beta": 79.64, "gamma": 85.2}, "sites": [["Y", "2i", 0.2162, 0.3567, 0.2129], ["Zn", "2i", 0.0749, 0.1923, 0.7753], ["Zn", "2i", 0.4994, 0.1219, 0.8124], ["Ga", "2i", 0.1932, 0.9, 0.4949], ["Ga", "2i", 0.2519, 0.7904, 0.916], ["Ga", "2i", 0.3286, 0.5033, 0.6488]]}}, "notes_on_the_results": {"notes": ["No lower state came from starting with parallel or opposed spins.", "Its electrons could fill whole bands, but these overlap the next by at least 1.30 eV."]}, "run_times": {"relaxation_and_ground_state": ["The learned potential PET-MAD, first guess at the structure, which DFT may not use (12 atoms): 13 s on 4 vCPUs (AMD EPYC).", "r²SCAN single point (12 atoms, 48 k-points, spin-polarised): 37 s on 4 vCPUs (Intel Xeon).", "r²SCAN single point, 12 runs: from 6 s (12 atoms, 168 k-points, light settings) to 30 s (24 atoms, 84 k-points, spin-polarised, light settings) on 16 vCPUs, summing to 3.1 min.", "r²SCAN relaxation (12 atoms, 180 k-points, 7 steps): 22 s on 16 vCPUs (AMD EPYC).", "r²SCAN single point with band energies (12 atoms, 210 k-points, bands at 538 k-points): 21 s on 16 vCPUs (AMD EPYC).", "Together these used 64 vCPU-minutes."]}}